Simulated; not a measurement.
{"formula": "VCo8", "space_group": "I4/mmm", "property": "magnetocrystalline anisotropy and orbital moments", "method": {"name": "r²SCAN with spin–orbit coupling, in the projected form, by second variation, summed by tetrahedra, without the spins' canting", "program": "dft", "known_error": "On 20 ferromagnetic metals in our tests, given their measured structures and orders, it had the measured easy direction for 16 and the anisotropy constant within a factor of two for 10, but another order can reverse its sign. r²SCAN has no unique form for spins that can tilt. On 60 random magnets with small cells, in the DFT code but with smearing, older PAW data and coarser k-meshes, the spin–orbit part in its multicollinear form, which we trust less, differed from the projected form's by a median of 21%, and had the other sign for 6."}, "notes": ["Spin–orbit coupling is added to the collinear state by second variation. In r²SCAN the spin moments within atomic spheres are V −1.46, Co1 1.75, Co2 1.79 μB. The magnetic atoms are taken to be those of V, Co1 and Co2.", "The anisotropy is for 0 K, and includes the dipolar energy. We haven't tested the orbital moments against measurements.", "The remaining notes are on the crystal's structure and ground state.", "r²SCAN puts the magnetic metals Cr, Fe and Co too low in energy beside many of their compounds, so one that has been made can seem unstable, most of all where that element is among its competing phases.", "r²SCAN can give a metal moments that are too large, or that the real one lacks, and can choose the wrong order."], "values": {"anisotropy_constant_MJ_per_m3": -0.43, "anisotropy_energy_meV_per_magnetic_atom": -0.03, "easy_plane_at_right_angles_to": "c", "direction_is_clear_of_the_k_point_error": true, "field_that_turns_it_out_of_the_plane_T": 0.79, "spin_magnetisation_T": 1.37, "orbital_moments_μB": {"spins along c": {"V": -0.024, "Co1": 0.069, "Co2": 0.068}, "spins along a": {"V": -0.021, "Co1": 0.068, "Co2": 0.07}}}, "structure": {"cell": {"a": 7.494, "c": 3.536}, "sites": [["V", "2a", 0, 0, 0], ["Co", "8h", 0.3314, 0.3314, 0], ["Co", "8i", 0.3357, 0, 0]], "relaxed_in": "r²SCAN", "starting_structure": "a calculated one from the Open Quantum Materials Database"}, "ground_state": {"method": "r²SCAN", "program": "dft", "energy_above_hull_meV_per_atom": 44, "magnetic_order": "ferrimagnetic"}, "notes_on_the_results": {"notes": ["In the calculated order, spins are parallel out to 2.48 Å, and opposed in all of the Co1–V pairs at 2.51 Å and in all of the Co2–V pairs at 2.52 Å. An element's sites are numbered as they come in the structure. The real crystal's pattern can be another.", "The spins lie in the plane at right angles to c. Along c they cost 0.0296 meV per magnetic atom more, so K = −0.43 MJ/m³, to within about 0.02 from the k-points and how they are summed.", "In meV per magnetic atom, the energy along a less that along c is made of −0.0314 from spin–orbit coupling in second variation with smearing, −0.0022 from removing the smearing and +0.0039 from the dipolar fields between the atoms (without a sample's shape). Half the change in each element's spin–orbit energy is V +0.0020, Co −0.0332. That splits what two elements cause together equally between them, and would add up to the first part if second order were exact.", "Orbital moments are means over a site's atoms, projected on orthogonalised (Löwdin) atomic orbitals, in second variation, and positive where parallel to the atom's spin.", "As a magnet it has no easy axis, and so no magnetic hardness.", "The dipolar part is summed over the spin density of the run without spin–orbit coupling. It leaves out each atom's field on itself, taking an atom to be all the points that lie nearest to it. With touching spheres as the atoms, it would be +0.0038 meV per magnetic atom, in place of +0.0039.", "In its projected form, r²SCAN sees the spin density only along the direction that is being tested, so a tilt of the spins away from that direction has no exchange field. Symmetry lets the spins cant when they lie along some of these directions. The projected form leaves out the energy of that canting, which can exceed the whole anisotropy, and reverse its sign.", "The finest k-mesh has 3,000 points. The directions' energies are summed on it by tetrahedra, which have no smearing but converge more slowly with the k-mesh. The density, the spin and orbital moments and the elements' shares have a Gaussian smearing of 0.1 eV. The PAW data and the cutoff, of 561 eV, are the defaults of the DFT code."]}, "run_times": {"this_property": ["r²SCAN single point (9 atoms, 375 k-points, spin-polarised): 29 s on 4 vCPUs (Intel Xeon).", "NumPy and SciPy, dipolar sum over the spin density: 5 s on 4 vCPUs (Intel Xeon).", "r²SCAN single point with force-theorem magnetic anisotropy, continued from the converged state (9 atoms, 375 k-points, 3,000-point k-mesh for the non-self-consistent bands, spin-polarised): 4.6 min on 4 vCPUs (Intel Xeon).", "Together these used 21 vCPU-minutes."]}}